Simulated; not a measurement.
{"formula": "Cu6Zn8Si", "space_group": "R-3", "property": "Bader charges", "method": {"name": "r²SCAN, with Bader's analysis of the density", "program": "our DFT code", "known_error": "In our tests on over 100 crystals, our DFT code's and VASP's mean charges of an element differed by 0.01 e in the median, and by about 0.3 e at most, in perchlorates, where our DFT code's match a calculation with all the electrons."}, "notes": ["A Bader charge is not an oxidation state: in a salt it's usually smaller, and in an alloy it also counts how the atoms share the space.", "Our own script averages the atoms' charges, and gives any maximum of the density on a bond between two like atoms of a non-metal or metalloid to those atoms.", "Electrons between the atoms, as in an electride, count as an atom's unless the density has a maximum there."], "values": {"mean_charges_e": {"Cu": -0.3, "Zn": 0.21, "Si": 0.12}, "mean_basin_volumes_Å3": {"Cu": 13.2, "Zn": 14.4, "Si": 15.2}}, "structure": {"cell": {"a": 6.968, "c": 14.961}, "sites": [["Cu", "18f", 0.0012, 0.3265, 0.0453], ["Zn", "6c", 0, 0, 0.3309], ["Zn", "18f", 0.0019, 0.3426, 0.8775], ["Si", "3a", 0, 0, 0]], "relaxed_in": "r²SCAN", "starting_structure": "a calculated one from the Alexandria database"}, "ground_state": {"method": "r²SCAN", "program": "our DFT code", "energy_above_hull_meV_per_atom": 70, "magnetic_order": "none"}, "run_times": {"this_property": ["Our DFT code, r²SCAN single point with Bader charges (15 atoms, 484 k-points): 29 s on 16 vCPUs (Intel Xeon)."]}}